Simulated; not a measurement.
{"material": "amorphous Si₁O₁.₇₁N₀.₁₉ on In₂AsP", "family": "amorphous insulators on silicon, germanium and other cubic channels", "design": {"channel": "In2AsP", "host": "Si", "guest": null, "share": 0.5, "nitrogen": 0.1}, "what": "one periodic stack of amorphous Si₁O₁.₇₁N₀.₁₉ and In₂AsP(001), with two interfaces", "formula": "In48As20N12O110P20Si58", "method": "A stack is periodic, with two abrupt interfaces on In₂AsP(001), and has no native oxide, interlayer, hydrogen or fixed charge. Both of the channel's faces end in In. The insulator has just enough extra anions to take the electrons of the faces' cut bonds. The channel is an unstrained, ordered cell of eight atoms, and not a random alloy. The insulator was melted and quenched between the faces by the learned potential PET-MAD, with every mass set to 25 u, under restraints that keep the channel whole, its back bonds free of anions, the anions apart and the film unpolarised. Then r²SCAN relaxed it for up to about eight steps at one k-point, with the channel's inner planes held, and lined up the two sides by the potentials at their atoms. The insulator's edges are medians over 6 cells of the glass alone, which PET-MAD quenched and r²SCAN relaxed. They are from PBE0 with 1/ε∞ of exact exchange, in one snapshot of PET-MAD's zero-point and 300 K vibrations. The channel's edges are HSE06's at r²SCAN's lattice, with the valence edge raised as spin–orbit coupling raises r²SCAN's. The code is our DFT code, but for the channel's lattice and spin–orbit shift and the glass's ε∞, which are VASP's.", "check_against_measurements": {"summary": "This method failed its check, against internal photoemission from one group on 12 channels and photoemission from seven groups on silicon. Between channels, a change in the insulator's conduction edge over the channel's valence edge was 0.68 eV off (root mean square), where 0.5 was allowed and predicting no change gives 0.70. A change of insulator was 0.69 eV off for electrons, against 0.64, and 0.87 for holes, against 0.92. Without silica, both were about twice as far off as predicting no change. Against internal photoemission, the conduction edges of insulators other than silica lay 0.5 eV too low on silicon, on average, and 0.5 eV too high on germanium. Barriers for holes were 0.7 eV too high on average, and Al₂O₃'s and HfO₂'s on silicon 0.9 to 2.3 eV too high. Nine of the alloy channels weren't compared, SiGe among them. The channel's gap, which the barrier for electrons subtracts, is unchecked, as are the density, the permittivity and the bonds.", "properties": {}}, "caveats": ["The potential feels no long-range field, and it sets where the ions near the interface end up, and so the interface's dipole. Melting eight pairs again in r²SCAN moved their mean barriers by up to 0.7 eV, and the standard errors leave that out.", "A stack has a gap if r²SCAN gives it over 0.3 eV at its one k-point. The others are averaged in, and the mean is unsound if they are the majority.", "By our own rule, a cell is partly crystallised if its cations' strongest Bragg peak is over half a perfect crystal's. Glassy ones have 0.15 to 0.4 of it, and some lie between.", "The hybrid's gaps of these glasses can miss those of real films by about 2 eV either way. Silica's is 9.9 eV against a measured 8.9 (Afanas'ev and Stesmans, 2000)."], "this_stack": {"electron_barrier_ev": 5.135, "hole_barrier_ev": 2.668, "r2scan_gap_at_one_k_point_ev": 0.119}, "mean_of_all_stacks": {"electron_barrier_ev": 4.874, "hole_barrier_ev": 2.929, "percent_with_a_gap": 50.0}, "partly_crystallised": false, "strongest_bragg_peak_of_the_cations": 0.132, "mean_atom_of_the_channel_faces": {"bonds_to_insulator_anions": 2.125, "bonds_to_insulator_cations": 0.25, "bonds_along_the_face": 0.0, "share_with_under_four_bonds": 0.188}, "largest_force_left_ev_angstrom": 0.115, "quench_ps": 13.8, "structure_from_learned_potential": {"lattice_angstrom": [[12.012, 0.0, 0.0], [0.0, 12.012, 0.0], [0.0, 0.0, 34.734]], "sites_fractional": [["In", 0.0098, 0.0201, 0.4253], ["In", 0.2183, 0.217, 0.4266], ["In", 0.0469, 0.5012, 0.432], ["In", 0.2271, 0.7732, 0.4287], ["In", 0.5585, 0.9495, 0.4521], ["In", 0.783, 0.2784, 0.4383], ["In", 0.49, 0.5007, 0.4364], ["In", 0.7656, 0.7689, 0.4233], ["P", 0.1428, 0.3778, 0.3834], ["As", 0.3937, 0.1121, 0.3977], ["P", 0.1143, 0.8814, 0.3815], ["As", 0.3808, 0.6427, 0.3905], ["P", 0.6245, 0.3717, 0.3964], ["As", 0.8735, 0.1432, 0.3872], ["P", 0.6253, 0.8833, 0.386], ["As", 0.885, 0.6119, 0.3932], ["In", 0.0109, 0.2586, 0.3437], ["In", 0.2567, 0.0076, 0.3473], ["In", 0.0, 0.7435, 0.3445], ["In", 0.2606, 0.5136, 0.3449], ["In", 0.5015, 0.2441, 0.3494], ["In", 0.7502, 0.0099, 0.3449], ["In", 0.5051, 0.7529, 0.3443], ["In", 0.7425, 0.4946, 0.3483], ["P", 0.125, 0.125, 0.3026], ["As", 0.375, 0.375, 0.3026], ["P", 0.125, 0.625, 0.3026], ["As", 0.375, 0.875, 0.3026], ["P", 0.625, 0.125, 0.3026], ["As", 0.875, 0.375, 0.3026], ["P", 0.625, 0.625, 0.3026], ["As", 0.875, 0.875, 0.3026], ["In", 0.004, 0.0, 0.2594], ["In", 0.246, 0.25, 0.2594], ["In", 0.004, 0.5, 0.2594], ["In", 0.246, 0.75, 0.2594], ["In", 0.504, 0.0, 0.2594], ["In", 0.746, 0.25, 0.2594], ["In", 0.504, 0.5, 0.2594], ["In", 0.746, 0.75, 0.2594], ["P", 0.125, 0.375, 0.2161], ["As", 0.375, 0.125, 0.2161], ["P", 0.125, 0.875, 0.2161], ["As", 0.375, 0.625, 0.2161], ["P", 0.625, 0.375, 0.2161], ["As", 0.875, 0.125, 0.2161], ["P", 0.625, 0.875, 0.2161], ["As", 0.875, 0.625, 0.2161], ["In", 0.004, 0.25, 0.1729], ["In", 0.246, 0.0, 0.1729], ["In", 0.004, 0.75, 0.1729], ["In", 0.246, 0.5, 0.1729], ["In", 0.504, 0.25, 0.1729], ["In", 0.746, 0.0, 0.1729], ["In", 0.504, 0.75, 0.1729], ["In", 0.746, 0.5, 0.1729], ["P", 0.125, 0.125, 0.1297], ["As", 0.375, 0.375, 0.1297], ["P", 0.125, 0.625, 0.1297], ["As", 0.375, 0.875, 0.1297], ["P", 0.625, 0.125, 0.1297], ["As", 0.875, 0.375, 0.1297], ["P", 0.625, 0.625, 0.1297], ["As", 0.875, 0.875, 0.1297], ["In", 0.0065, 0.9986, 0.0856], ["In", 0.2446, 0.2464, 0.0899], ["In", 0.0074, 0.4969, 0.0869], ["In", 0.2486, 0.7469, 0.0855], ["In", 0.5104, 0.9932, 0.0885], ["In", 0.7511, 0.2479, 0.0876], ["In", 0.5045, 0.5052, 0.0867], ["In", 0.7463, 0.7489, 0.0887], ["P", 0.1283, 0.3655, 0.0452], ["As", 0.3706, 0.1135, 0.0508], ["P", 0.1286, 0.8719, 0.0394], ["As", 0.3734, 0.6197, 0.0409], ["P", 0.6446, 0.3894, 0.0454], ["As", 0.8627, 0.1112, 0.0431], ["P", 0.6238, 0.8624, 0.0445], ["As", 0.883, 0.6355, 0.0462], ["In", 0.9925, 0.2473, 0.0079], ["In", 0.2839, 0.9631, 0.0005], ["In", 0.9866, 0.7654, 0.9972], ["In", 0.263, 0.4708, 0.9993], ["In", 0.4806, 0.2783, 0.0234], ["In", 0.7221, 0.9901, 0.9971], ["In", 0.5115, 0.7391, 0.9973], ["In", 0.7497, 0.5313, 0.0005], ["O", 0.1727, 0.612, 0.4506], ["O", 0.6783, 0.5275, 0.9001], ["N", 0.4094, 0.3932, 0.984], ["Si", 0.1201, 0.9923, 0.9165], ["O", 0.0347, 0.0034, 0.6504], ["Si", 0.6484, 0.6484, 0.9169], ["O", 0.0705, 0.0787, 0.5796], ["Si", 0.3884, 0.4998, 0.6193], ["O", 0.367, 0.1163, 0.7785], ["O", 0.0098, 0.2666, 0.7683], ["O", 0.5483, 0.0708, 0.654], ["Si", 0.3061, 0.2485, 0.609], ["N", 0.0891, 0.1816, 0.701], ["Si", 0.1587, 0.9863, 0.4858], ["O", 0.0617, 0.2373, 0.5262], ["N", 0.9155, 0.0854, 0.7146], ["O", 0.2277, 0.2326, 0.6463], ["Si", 0.7645, 0.0024, 0.602], ["O", 0.5227, 0.6885, 0.9093], ["O", 0.6664, 0.69, 0.6146], ["Si", 0.6877, 0.7628, 0.7265], ["Si", 0.7792, 0.9005, 0.7904], ["Si", 0.23, 0.6489, 0.8771], ["Si", 0.9954, 0.6058, 0.6683], ["O", 0.6896, 0.9083, 0.6224], ["O", 0.2822, 0.7512, 0.5498], ["O", 0.8662, 0.8971, 0.4425], ["O", 0.3635, 0.755, 0.6904], ["Si", 0.6638, 0.3945, 0.8984], ["Si", 0.62, 0.0035, 0.8436], ["O", 0.7324, 0.4949, 0.6041], ["O", 0.0552, 0.2254, 0.4495], ["O", 0.5204, 0.5208, 0.6224], ["O", 0.1624, 0.3128, 0.8873], ["Si", 0.8979, 0.3677, 0.9336], ["O", 0.6766, 0.3444, 0.8557], ["Si", 0.2423, 0.2121, 0.8985], ["Si", 0.5676, 0.0914, 0.6997], ["Si", 0.5314, 0.8284, 0.794], ["O", 0.6801, 0.1236, 0.8438], ["Si", 0.8837, 0.9551, 0.9404], ["O", 0.0134, 0.9931, 0.9447], ["Si", 0.0909, 0.4197, 0.8735], ["O", 0.3414, 0.5645, 0.5825], ["O", 0.5852, 0.5678, 0.5537], ["Si", 0.439, 0.1249, 0.8642], ["O", 0.6553, 0.7951, 0.6829], ["Si", 0.6226, 0.5712, 0.5982], ["O", 0.3325, 0.5515, 0.6574], ["O", 0.2378, 0.6924, 0.9224], ["O", 0.8971, 0.4689, 0.9687], ["O", 0.0742, 0.866, 0.7967], ["O", 0.2648, 0.5841, 0.7253], ["O", 0.0548, 0.3844, 0.8304], ["O", 0.365, 0.9566, 0.6455], ["O", 0.8335, 0.8501, 0.5171], ["O", 0.5637, 0.2203, 0.7146], ["O", 0.6426, 0.9323, 0.8024], ["O", 0.1847, 0.0498, 0.4445], ["Si", 0.4513, 0.7344, 0.871], ["O", 0.0446, 0.5574, 0.7074], ["Si", 0.3662, 0.8201, 0.6494], ["O", 0.4935, 0.2358, 0.8457], ["Si", 0.1033, 0.3472, 0.7885], ["O", 0.3401, 0.2716, 0.923], ["O", 0.3429, 0.4638, 0.4658], ["O", 0.3568, 0.6374, 0.8629], ["O", 0.8614, 0.8702, 0.9775], ["O", 0.5153, 0.2097, 0.9664], ["O", 0.6895, 0.0451, 0.7131], ["O", 0.4364, 0.3231, 0.7664], ["O", 0.1671, 0.7465, 0.8532], ["Si", 0.3798, 0.9991, 0.7546], ["O", 0.7151, 0.0372, 0.561], ["Si", 0.014, 0.5363, 0.9465], ["O", 0.165, 0.1186, 0.9191], ["Si", 0.3221, 0.7944, 0.5084], ["N", 0.9858, 0.4497, 0.9061], ["O", 0.8902, 0.9601, 0.5966], ["O", 0.4977, 0.1013, 0.9056], ["O", 0.6874, 0.4898, 0.6775], ["N", 0.7871, 0.8589, 0.7433], ["Si", 0.6675, 0.5419, 0.5174], ["Si", 0.0202, 0.1525, 0.7424], ["Si", 0.7783, 0.4627, 0.646], ["O", 0.7683, 0.3461, 0.9235], ["O", 0.3067, 0.1427, 0.8653], ["O", 0.5848, 0.778, 0.7561], ["Si", 0.4477, 0.3184, 0.9454], ["O", 0.564, 0.9932, 0.9724], ["O", 0.7392, 0.7293, 0.8971], ["Si", 0.8382, 0.2321, 0.6176], ["O", 0.6847, 0.2203, 0.5204], ["O", 0.2065, 0.0647, 0.521], ["Si", 0.2416, 0.6259, 0.5609], ["Si", 0.3304, 0.2402, 0.7642], ["O", 0.8243, 0.0255, 0.7802], ["O", 0.8766, 0.8921, 0.8993], ["N", 0.229, 0.8627, 0.4817], ["O", 0.082, 0.0691, 0.7721], ["O", 0.9559, 0.2607, 0.9519], ["Si", 0.1266, 0.7513, 0.6168], ["O", 0.7392, 0.4321, 0.5291], ["O", 0.6344, 0.2527, 0.7861], ["O", 0.626, 0.8297, 0.5454], ["Si", 0.5312, 0.9283, 0.54], ["Si", 0.4847, 0.0796, 0.9512], ["Si", 0.3721, 0.6175, 0.6971], ["Si", 0.8067, 0.0075, 0.7322], ["O", 0.4331, 0.8682, 0.5152], ["O", 0.6066, 0.5298, 0.4773], ["O", 0.8392, 0.2713, 0.5722], ["O", 0.6599, 0.8018, 0.4714], ["O", 0.0535, 0.4227, 0.4833], ["O", 0.7646, 0.1203, 0.6254], ["O", 0.8942, 0.5302, 0.6547], ["Si", 0.695, 0.0854, 0.5184], ["O", 0.6503, 0.6434, 0.9655], ["O", 0.2058, 0.9057, 0.9385], ["O", 0.2157, 0.5539, 0.5227], ["O", 0.4676, 0.021, 0.7204], ["Si", 0.1412, 0.1519, 0.5491], ["N", 0.0173, 0.9792, 0.4873], ["Si", 0.4524, 0.0364, 0.6223], ["Si", 0.7878, 0.3075, 0.5295], ["O", 0.3991, 0.1527, 0.6097], ["O", 0.1255, 0.4619, 0.766], ["O", 0.9894, 0.6664, 0.9489], ["Si", 0.7159, 0.7826, 0.5142], ["O", 0.2569, 0.7763, 0.6277], ["O", 0.0861, 0.863, 0.594], ["Si", 0.5642, 0.3082, 0.7506], ["N", 0.5294, 0.7635, 0.8346], ["O", 0.4904, 0.7948, 0.6314], ["Si", 0.6242, 0.7981, 0.6375], ["Si", 0.8843, 0.9414, 0.4869], ["O", 0.4871, 0.0177, 0.8415], ["O", 0.0919, 0.9412, 0.875], ["O", 0.4265, 0.9009, 0.781], ["O", 0.7946, 0.051, 0.9477], ["O", 0.2518, 0.9588, 0.7444], ["O", 0.2243, 0.2827, 0.7899], ["Si", 0.0222, 0.9757, 0.6042], ["O", 0.2331, 0.9558, 0.82], ["O", 0.7486, 0.6524, 0.5177], ["O", 0.3562, 0.0574, 0.9599], ["Si", 0.7749, 0.8417, 0.8748], ["N", 0.573, 0.0244, 0.5058], ["O", 0.3534, 0.6805, 0.4834], ["O", 0.5437, 0.3683, 0.9175], ["Si", 0.6225, 0.5353, 0.7156], ["O", 0.6249, 0.4246, 0.7437], ["O", 0.3791, 0.8355, 0.8939], ["N", 0.041, 0.7204, 0.6525], ["O", 0.3637, 0.3686, 0.6129], ["O", 0.3661, 0.8138, 0.9726], ["Si", 0.9948, 0.1156, 0.672], ["O", 0.7984, 0.0507, 0.4906], ["O", 0.1281, 0.5003, 0.9659], ["O", 0.4937, 0.9783, 0.5817], ["Si", 0.3019, 0.8098, 0.9308], ["Si", 0.271, 0.5677, 0.4806], ["O", 0.6722, 0.9293, 0.8774], ["O", 0.9566, 0.1994, 0.6375], ["Si", 0.1599, 0.5019, 0.723], ["O", 0.2308, 0.23, 0.5713], ["O", 0.1802, 0.3933, 0.6962], ["O", 0.7154, 0.6312, 0.7303], ["N", 0.8704, 0.2919, 0.49], ["Si", 0.0136, 0.2946, 0.487], ["O", 0.1658, 0.5326, 0.8742], ["N", 0.4958, 0.5816, 0.7118], ["Si", 0.1408, 0.8706, 0.8386], ["O", 0.2989, 0.2266, 0.7192], ["O", 0.8153, 0.8345, 0.8295], ["Si", 0.1611, 0.9637, 0.7791], ["Si", 0.6227, 0.2423, 0.8316], ["O", 0.7965, 0.3302, 0.6454], ["Si", 0.1999, 0.2615, 0.69], ["O", 0.1329, 0.6439, 0.5873]]}, "structure_after_r2scan": {"lattice_angstrom": [[12.012, 0.0, 0.0], [0.0, 12.012, 0.0], [0.0, 0.0, 34.734]], "sites_fractional": [["In", 0.0044, 0.0091, 0.4223], ["In", 0.2128, 0.2164, 0.4277], ["In", 0.0398, 0.4993, 0.4312], ["In", 0.2235, 0.7726, 0.4276], ["In", 0.5492, 0.9447, 0.4514], ["In", 0.7768, 0.2705, 0.4388], ["In", 0.4841, 0.4982, 0.4356], ["In", 0.7572, 0.7663, 0.4221], ["P", 0.1413, 0.3772, 0.3832], ["As", 0.3898, 0.1104, 0.399], ["P", 0.1133, 0.8773, 0.3789], ["As", 0.3788, 0.6431, 0.39], ["P", 0.6202, 0.3675, 0.3961], ["As", 0.8733, 0.1431, 0.3869], ["P", 0.6202, 0.884, 0.3849], ["As", 0.879, 0.6098, 0.3932], ["In", 0.0107, 0.2582, 0.3439], ["In", 0.2571, 0.0083, 0.3477], ["In", 0.995, 0.7382, 0.3444], ["In", 0.259, 0.5122, 0.3453], ["In", 0.4985, 0.2405, 0.3498], ["In", 0.7501, 0.0101, 0.3453], ["In", 0.5038, 0.751, 0.3439], ["In", 0.739, 0.4913, 0.3487], ["P", 0.125, 0.125, 0.3026], ["As", 0.375, 0.375, 0.3026], ["P", 0.125, 0.625, 0.3026], ["As", 0.375, 0.875, 0.3026], ["P", 0.625, 0.125, 0.3026], ["As", 0.875, 0.375, 0.3026], ["P", 0.625, 0.625, 0.3026], ["As", 0.875, 0.875, 0.3026], ["In", 0.004, 0.0, 0.2594], ["In", 0.246, 0.25, 0.2594], ["In", 0.004, 0.5, 0.2594], ["In", 0.246, 0.75, 0.2594], ["In", 0.504, 0.0, 0.2594], ["In", 0.746, 0.25, 0.2594], ["In", 0.504, 0.5, 0.2594], ["In", 0.746, 0.75, 0.2594], ["P", 0.125, 0.375, 0.2161], ["As", 0.375, 0.125, 0.2161], ["P", 0.125, 0.875, 0.2161], ["As", 0.375, 0.625, 0.2161], ["P", 0.625, 0.375, 0.2161], ["As", 0.875, 0.125, 0.2161], ["P", 0.625, 0.875, 0.2161], ["As", 0.875, 0.625, 0.2161], ["In", 0.004, 0.25, 0.1729], ["In", 0.246, 0.0, 0.1729], ["In", 0.004, 0.75, 0.1729], ["In", 0.246, 0.5, 0.1729], ["In", 0.504, 0.25, 0.1729], ["In", 0.746, 0.0, 0.1729], ["In", 0.504, 0.75, 0.1729], ["In", 0.746, 0.5, 0.1729], ["P", 0.125, 0.125, 0.1297], ["As", 0.375, 0.375, 0.1297], ["P", 0.125, 0.625, 0.1297], ["As", 0.375, 0.875, 0.1297], ["P", 0.625, 0.125, 0.1297], ["As", 0.875, 0.375, 0.1297], ["P", 0.625, 0.625, 0.1297], ["As", 0.875, 0.875, 0.1297], ["In", 0.0062, 0.9983, 0.0848], ["In", 0.2443, 0.2459, 0.0892], ["In", 0.0068, 0.497, 0.0865], ["In", 0.2466, 0.7489, 0.0845], ["In", 0.5087, 0.9948, 0.0875], ["In", 0.7505, 0.2478, 0.0873], ["In", 0.5026, 0.5064, 0.0864], ["In", 0.7454, 0.75, 0.0875], ["P", 0.1268, 0.3654, 0.0439], ["As", 0.3705, 0.1159, 0.0483], ["P", 0.1267, 0.872, 0.0368], ["As", 0.3696, 0.6182, 0.0397], ["P", 0.642, 0.3901, 0.0447], ["As", 0.8598, 0.1107, 0.0421], ["P", 0.6207, 0.8623, 0.0426], ["As", 0.882, 0.6342, 0.0449], ["In", 0.9874, 0.2494, 0.0067], ["In", 0.2851, 0.964, 0.998], ["In", 0.9821, 0.7629, 0.9941], ["In", 0.256, 0.4726, 0.9964], ["In", 0.4769, 0.2847, 0.0206], ["In", 0.7194, 0.9926, 0.9954], ["In", 0.5089, 0.7349, 0.9961], ["In", 0.7456, 0.5314, 0.9996], ["O", 0.1668, 0.6105, 0.4472], ["O", 0.6783, 0.5242, 0.8972], ["N", 0.4051, 0.3998, 0.9807], ["Si", 0.1165, 0.9878, 0.9151], ["O", 0.0272, 0.0043, 0.6489], ["Si", 0.6441, 0.6434, 0.9146], ["O", 0.0587, 0.0785, 0.5774], ["Si", 0.3767, 0.4976, 0.6183], ["O", 0.3574, 0.1145, 0.7766], ["O", 0.9992, 0.2622, 0.7678], ["O", 0.5372, 0.0642, 0.6524], ["Si", 0.2966, 0.2458, 0.6086], ["N", 0.0755, 0.1825, 0.6996], ["Si", 0.1485, 0.9858, 0.4847], ["O", 0.0566, 0.2401, 0.5254], ["N", 0.9048, 0.0815, 0.7132], ["O", 0.2157, 0.2286, 0.645], ["Si", 0.7536, 0.0009, 0.6005], ["O", 0.5171, 0.6778, 0.9065], ["O", 0.6521, 0.6899, 0.6112], ["Si", 0.6772, 0.7602, 0.7248], ["Si", 0.7678, 0.8992, 0.789], ["Si", 0.2242, 0.6453, 0.8763], ["Si", 0.9831, 0.6061, 0.6661], ["O", 0.6779, 0.9056, 0.6194], ["O", 0.2805, 0.7486, 0.5482], ["O", 0.8588, 0.8947, 0.4399], ["O", 0.3484, 0.7545, 0.6891], ["Si", 0.6571, 0.3919, 0.8951], ["Si", 0.6089, 0.001, 0.8421], ["O", 0.7226, 0.4943, 0.6016], ["O", 0.0508, 0.2328, 0.4488], ["O", 0.5089, 0.5171, 0.6194], ["O", 0.1514, 0.3087, 0.8857], ["Si", 0.8877, 0.3635, 0.9315], ["O", 0.6678, 0.3428, 0.8521], ["Si", 0.2339, 0.2107, 0.8976], ["Si", 0.5563, 0.087, 0.6981], ["Si", 0.5216, 0.825, 0.7921], ["O", 0.6694, 0.1209, 0.8407], ["Si", 0.8795, 0.9512, 0.9389], ["O", 0.0113, 0.9814, 0.9438], ["Si", 0.0821, 0.4173, 0.8722], ["O", 0.3283, 0.5586, 0.5807], ["O", 0.5753, 0.5658, 0.5511], ["Si", 0.4312, 0.1254, 0.8623], ["O", 0.6497, 0.7917, 0.6806], ["Si", 0.6114, 0.5691, 0.5962], ["O", 0.3214, 0.5527, 0.6556], ["O", 0.236, 0.6892, 0.9215], ["O", 0.8853, 0.4664, 0.9659], ["O", 0.0678, 0.8608, 0.7955], ["O", 0.2536, 0.5815, 0.7237], ["O", 0.0472, 0.3843, 0.8288], ["O", 0.35, 0.9547, 0.6431], ["O", 0.8231, 0.8499, 0.5143], ["O", 0.5512, 0.2169, 0.7115], ["O", 0.6313, 0.93, 0.8008], ["O", 0.1755, 0.0478, 0.4428], ["Si", 0.4463, 0.7265, 0.8685], ["O", 0.0362, 0.5579, 0.7045], ["Si", 0.3531, 0.8183, 0.6482], ["O", 0.4836, 0.234, 0.8416], ["Si", 0.0929, 0.3445, 0.7869], ["O", 0.3307, 0.2747, 0.9214], ["O", 0.3338, 0.4632, 0.4632], ["O", 0.3495, 0.6316, 0.8607], ["O", 0.8538, 0.8654, 0.9752], ["O", 0.5095, 0.2162, 0.9636], ["O", 0.6794, 0.0421, 0.7107], ["O", 0.4266, 0.3213, 0.7635], ["O", 0.1618, 0.7434, 0.8523], ["Si", 0.3698, 0.9961, 0.7535], ["O", 0.7093, 0.0333, 0.5582], ["Si", 0.0026, 0.5329, 0.9443], ["O", 0.1578, 0.1154, 0.9181], ["Si", 0.3143, 0.7938, 0.5067], ["N", 0.9757, 0.4459, 0.9041], ["O", 0.8803, 0.9605, 0.5957], ["O", 0.4948, 0.1076, 0.9032], ["O", 0.6745, 0.4959, 0.6743], ["N", 0.7751, 0.8572, 0.7419], ["Si", 0.6603, 0.541, 0.5159], ["Si", 0.0091, 0.1492, 0.7414], ["Si", 0.7666, 0.4632, 0.6442], ["O", 0.7595, 0.3386, 0.9201], ["O", 0.2989, 0.1425, 0.8642], ["O", 0.572, 0.7788, 0.753], ["Si", 0.4404, 0.323, 0.9423], ["O", 0.5628, 0.0014, 0.9704], ["O", 0.7317, 0.7279, 0.8951], ["Si", 0.8241, 0.2307, 0.6167], ["O", 0.6761, 0.219, 0.5176], ["O", 0.1964, 0.0661, 0.5191], ["Si", 0.2325, 0.6258, 0.5593], ["Si", 0.3206, 0.2384, 0.7623], ["O", 0.8125, 0.0244, 0.7786], ["O", 0.8689, 0.8921, 0.8971], ["N", 0.2186, 0.8615, 0.4805], ["O", 0.0721, 0.0642, 0.7701], ["O", 0.946, 0.2581, 0.9508], ["Si", 0.1149, 0.7517, 0.6145], ["O", 0.73, 0.4297, 0.5262], ["O", 0.6251, 0.249, 0.7827], ["O", 0.6153, 0.8281, 0.5432], ["Si", 0.5213, 0.9275, 0.5382], ["Si", 0.4822, 0.0854, 0.9489], ["Si", 0.3611, 0.6167, 0.696], ["Si", 0.7951, 0.005, 0.7309], ["O", 0.4265, 0.8674, 0.511], ["O", 0.6037, 0.5319, 0.4746], ["O", 0.8272, 0.2693, 0.5711], ["O", 0.651, 0.7979, 0.4696], ["O", 0.0411, 0.4274, 0.4832], ["O", 0.7485, 0.1197, 0.623], ["O", 0.8839, 0.5277, 0.6527], ["Si", 0.6856, 0.0841, 0.5165], ["O", 0.6468, 0.6398, 0.963], ["O", 0.2074, 0.9044, 0.9357], ["O", 0.2069, 0.5567, 0.5201], ["O", 0.4572, 0.0165, 0.7189], ["Si", 0.1329, 0.1521, 0.5484], ["N", 0.0071, 0.979, 0.4846], ["Si", 0.4404, 0.0331, 0.6209], ["Si", 0.7789, 0.3055, 0.5286], ["O", 0.3903, 0.1507, 0.6081], ["O", 0.112, 0.4577, 0.7633], ["O", 0.9792, 0.6635, 0.9456], ["Si", 0.7066, 0.7806, 0.5129], ["O", 0.2462, 0.7729, 0.6252], ["O", 0.0779, 0.8652, 0.5917], ["Si", 0.554, 0.3053, 0.7476], ["N", 0.5234, 0.7571, 0.832], ["O", 0.4787, 0.7953, 0.6307], ["Si", 0.613, 0.796, 0.6359], ["Si", 0.874, 0.9417, 0.4846], ["O", 0.4761, 0.0147, 0.8407], ["O", 0.0855, 0.9382, 0.8736], ["O", 0.4164, 0.8983, 0.7801], ["O", 0.7949, 0.0507, 0.9461], ["O", 0.2422, 0.9556, 0.7429], ["O", 0.2144, 0.2811, 0.7877], ["Si", 0.0126, 0.9762, 0.6031], ["O", 0.2249, 0.9545, 0.8186], ["O", 0.7416, 0.6513, 0.5164], ["O", 0.3538, 0.0597, 0.957], ["Si", 0.7664, 0.8411, 0.8733], ["N", 0.5637, 0.0238, 0.5041], ["O", 0.3447, 0.6812, 0.4804], ["O", 0.5342, 0.3705, 0.9129], ["Si", 0.6104, 0.535, 0.7136], ["O", 0.6161, 0.4199, 0.7394], ["O", 0.3773, 0.8292, 0.8916], ["N", 0.0238, 0.7198, 0.6483], ["O", 0.3527, 0.3662, 0.6121], ["O", 0.3666, 0.8132, 0.9704], ["Si", 0.9829, 0.1143, 0.671], ["O", 0.7855, 0.0492, 0.4866], ["O", 0.1152, 0.497, 0.9649], ["O", 0.481, 0.9756, 0.5796], ["Si", 0.3014, 0.8066, 0.929], ["Si", 0.2632, 0.5678, 0.4785], ["O", 0.6628, 0.9275, 0.8757], ["O", 0.9421, 0.1959, 0.6361], ["Si", 0.1489, 0.4997, 0.721], ["O", 0.2241, 0.2284, 0.5701], ["O", 0.1692, 0.3924, 0.6934], ["O", 0.7043, 0.6289, 0.7292], ["N", 0.8645, 0.288, 0.4897], ["Si", 0.0066, 0.2975, 0.487], ["O", 0.1574, 0.5301, 0.874], ["N", 0.485, 0.5823, 0.7097], ["Si", 0.1345, 0.867, 0.8373], ["O", 0.2874, 0.2245, 0.7174], ["O", 0.8058, 0.8337, 0.8277], ["Si", 0.1521, 0.9599, 0.7778], ["Si", 0.6135, 0.24, 0.8283], ["O", 0.7824, 0.3302, 0.6437], ["Si", 0.188, 0.2601, 0.6886], ["O", 0.1212, 0.6473, 0.5836]]}, "definitions": "The barrier for holes is the channel's valence edge less the insulator's, and that for electrons is the insulator's conduction edge less the channel's. By our own rule, the glass's valence edge passes over one filled level for every 20 anions, which in oxides usually puts it 0.2 to 0.7 eV under the highest, and with nitrogen can put it further. Its conduction edge passes over up to as many empty levels that are spread over fewer than ten atoms.", "run_times": ["r²SCAN and HSE06 on the channel's crystal in our DFT code (8 atoms): 118 s on 16 vCPUs (AMD EPYC).", "melt, quench and vibrations of the glass with PET-MAD, 6 runs (119 atoms): 1,652 to 2,579 s each on 4 vCPUs (AMD EPYC).", "r²SCAN relaxation of the glass in our DFT code, 6 runs (119 atoms): 101 to 241 s each on 16 vCPUs (AMD EPYC, Intel Xeon).", "levels of the glass in our DFT code, once with HSE06 and twice with dielectric-dependent PBE0, 6 runs (119 atoms): 208 to 285 s each on 16 vCPUs (AMD EPYC).", "melt and quench of the insulator on the channel with PET-MAD, 10 runs (268 atoms): 593 to 1,641 s each on 16 vCPUs (AMD EPYC, Intel Xeon).", "r²SCAN relaxation of the stack in our DFT code, 10 runs (268 atoms): 239 to 517 s each on 16 vCPUs (AMD EPYC, Intel Xeon)."]}